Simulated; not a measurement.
{"conductor": "Ta (bcc)", "boundary": "Σ3 (112)[1-10] symmetric tilt boundary (the coherent twin)", "disorientation_deg": 60.0, "series": ["The resistance of grain boundaries in Ta (bcc): symmetric tilt about [1-10]", "The resistance of grain boundaries in Ta (bcc): symmetric tilt about [-111]", "The resistance of grain boundaries in Ta (bcc): the misorientation of the (111) twin, on other planes through [1-10]", "The resistance of the Σ3 (112)[1-10] symmetric tilt boundary in cubic conductors"], "method": "Landauer transmission at zero bias between two semi-infinite perfect crystals, from plane-wave PAW DFT in our DFT code, in r²SCAN, PBEsol, LAK (the meta-GGA of Lebeda, Aschebrock and Kümmel) and PBEsol+SOC (with spin–orbit coupling), all on one structure. The junction's potential comes from a slab of 36 atoms, with about 15 Å or more of each crystal, k-points that span 38 Å or more, a Gaussian smearing of 0.1 eV and no search for lower electronic states. Each crystal's potential comes from a bulk run of its own. The plane waves fade out smoothly around 330 eV in r²SCAN, 300 eV in PBEsol, 570 eV in LAK and 300 eV in PBEsol+SOC. The conductance per area, G, is averaged over the electrons' energies at 300 K, with the atoms at rest, and is summed over 644 inequivalent k-points in r²SCAN, which the program refined. With G₁ and G₂ the perfect crystals' ballistic conductances, the specific resistance is 1/G − (1/G₁ + 1/G₂)/2, a formula that takes the arriving electrons' directions to be randomised. 1 fΩ m² is 10⁻¹⁵ Ω m². In r²SCAN, PBEsol, LAK and PBEsol+SOC we left out the program's second self-consistent run, at 300 K and on refined k-points.", "structure_found_by": "The clean boundary is flat, ordered and at 0 K. 3,547 trials on interatomic potentials, ranked by the learned potential PET-MAD, proposed its forms. r²SCAN relaxed the best in a periodic bicrystal, whose boundaries are about 12 Å apart, and this is the lowest that ended soundly, or the simplest that ties with it. It was then set between two perfect crystals at r²SCAN's lattice, which were held at the offset of that bicrystal's grains, and r²SCAN relaxed the 19 Å between them again, in a slab with about 7 Å or more of each.", "tests": "On 15 ordered grain boundaries in 11 conductors, 25 Å of each crystal in the slab changed the resistance by at most 0.5%. Relaxing a region about 10 Å thicker around each of those boundaries changed its resistance by at most 2%. As a second code, SIESTA with TBtrans repeated 200 of our smaller ordered boundaries in PBEsol, on the same structures and by the same formula. Of those, 95 had a guest, and 183 were drawn at random. It gave no result on 2 more. Our DFT code's whole resistance differed from SIESTA's by a median 1.3%, and by at most 20%.", "lab_check": "This method missed its lab check. As a share of what measured polycrystals show for each boundary crossed, which is itself uncertain by up to twofold, the median resistance of clean coincidence boundaries was about 90% in Al, 20% in Cu and 20% in Ni. Against less certain measurements it was about 50% in Au and 80% in Mo. Aluminium's coherent twin resisted 9 times as much as in its one measurement, in each of two programs. Earlier studies by this method missed too, as real boundaries in bulk metals resisted more than the calculated ones.", "results": {"r²SCAN": {"specific_resistance_fOhm_m2": 0.356, "conductance_per_fOhm_m2": 1.071, "perfect_crystal's_ballistic_conductance_per_fOhm_m2": 1.73, "percent_of_channels_reflected": 38.2, "program's_estimate_of_the_k_sum's_error_in_the_conductance_percent": 0.8}, "PBEsol": {"specific_resistance_fOhm_m2": 0.346, "conductance_per_fOhm_m2": 1.1, "perfect_crystal's_ballistic_conductance_per_fOhm_m2": 1.78, "percent_of_channels_reflected": 38.0, "program's_estimate_of_the_k_sum's_error_in_the_conductance_percent": 0.8}, "LAK": {"specific_resistance_fOhm_m2": 0.371, "conductance_per_fOhm_m2": 1.021, "perfect_crystal's_ballistic_conductance_per_fOhm_m2": 1.64, "percent_of_channels_reflected": 37.8, "program's_estimate_of_the_k_sum's_error_in_the_conductance_percent": 0.7}, "PBEsol+SOC": {"specific_resistance_fOhm_m2": 0.356, "conductance_per_fOhm_m2": 1.085, "perfect_crystal's_ballistic_conductance_per_fOhm_m2": 1.77, "percent_of_channels_reflected": 38.6, "program's_estimate_of_the_k_sum's_error_in_the_conductance_percent": 0.9}}, "range_across_methods_as_percent_of_their_mean": 6.9, "resistivity_that_one_such_boundary_across_a_line_every_10_nm_would_add_uOhm_cm": {"r²SCAN": 3.56, "PBEsol": 3.46, "LAK": 3.71, "PBEsol+SOC": 3.56}, "copper_calculated_likewise": {"boundary": "Σ5 (210)[001] symmetric tilt boundary", "specific_resistance_fOhm_m2": {"r²SCAN": 0.142, "PBEsol": 0.14, "LAK": 0.146}, "this_boundary's_over_that": {"r²SCAN": 2.5, "PBEsol": 2.5, "LAK": 2.5}}, "the_boundary": {"about": "In r²SCAN, for the clean boundary in the periodic bicrystal. A bond joins atoms within 3.99 Å. An atom is disturbed if its neighbours lie, as a root mean square, over a tenth of the shortest bond from their places in either grain.", "lattice_constants_A": [3.305, 3.305, 3.305], "energy_J_m2": 0.256, "excess_volume_A3_per_A2": 0.04, "repeat's_area_A2": 13.4, "the_boundary's_plane_is": "a glide plane", "disturbed_atoms_per_nm2": 15.0, "net_bonds_missing_per_nm2": 0.0, "shortest_distances_A": {"bicrystal": {"Ta–Ta": 2.81}, "bulk": {"Ta–Ta": 2.86}}}, "its_electrons": {"method": "r²SCAN", "percent_reflected_at_0.15_eV_below_the_Fermi_level_at_it_and_0.15_eV_above": [37, 38, 42], "least_and_most_Bader_charge_e": {"between_the_crystals": {"Ta": [-0.04, 0.02]}, "in_the_lower_crystal": {"Ta": 0.0}}}, "structure": {"repeat_in_the_plane_A": [[4.6737, 0.0, 0.0], [0.0, 2.8621, 0.0]], "lower_crystal": {"fills_the_heights_below_A": 2.717, "vectors_A": [[0.0, 2.8621, 0.0], [-4.6737, 0.0, 0.0], [2.3369, -0.954, 1.3492]], "atoms_A": [["Ta", 1.168, 0.716, 6.09]]}, "atoms_between_A": [["Ta", 1.168, 2.62, 3.393], ["Ta", 3.505, 1.67, 4.751], ["Ta", 1.168, 0.706, 6.09], ["Ta", 3.505, 2.615, 7.445], ["Ta", 1.168, 1.649, 8.799], ["Ta", 3.505, 0.705, 10.107], ["Ta", 1.168, 2.702, 11.504], ["Ta", 3.505, 1.271, 12.855], ["Ta", 1.168, 2.136, 14.252], ["Ta", 3.505, 0.218, 15.56], ["Ta", 1.168, 1.184, 16.914], ["Ta", 3.505, 2.137, 18.269], ["Ta", 1.168, 0.239, 19.608], ["Ta", 3.505, 1.189, 20.966]], "upper_crystal": {"fills_the_heights_above_A": 21.642, "vectors_A": [[0.0, -2.8621, 0.0], [4.6737, 0.0, 0.0], [-2.3369, 0.954, 1.3492]], "atoms_A": [["Ta", 3.505, 2.147, 18.269]]}}, "run_times": ["r²SCAN relaxation between two leads, in our DFT code (24 atoms): 54 s on 16 vCPUs (Intel Xeon 6975P-C).", "r²SCAN transmission in our DFT code (36 atoms): 177 s on 16 vCPUs (AMD EPYC).", "PBEsol transmission in our DFT code (36 atoms): 128 s on 16 vCPUs (AMD EPYC).", "LAK transmission in our DFT code (36 atoms): 247 s on 16 vCPUs (AMD EPYC).", "PBEsol+SOC transmission in our DFT code (36 atoms): 841 s on 32 vCPUs (AMD EPYC 9755)."]}